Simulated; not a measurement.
{"formula": "CaBi2", "space_group": "Cmcm", "property": "the elastic constants, and the bulk, shear and Young's moduli, in a hybrid", "method": {"name": "small strains in a hybrid, starting from the crystal as relaxed in B3LYP", "program": "dft", "run_in": "B3LYP", "as_run": ["There are no elastic constants in B3LYP. A strained cell's energy doesn't fit a stress that is linear in the strain, as happens near an instability. That was in r²SCAN at B3LYP's lattice, where the cells are first relaxed, so none was run in B3LYP."], "in_general": "The crystal is strained slightly along each independent direction, in the hybrid that relaxed it and its own magnetic order. Each cell's atoms are relaxed on a coarse k-mesh, and r²SCAN's change of stress on a fine one corrects for that, except in a magnetic or correlated insulator, or where a strain nearly closes r²SCAN's gap. The moduli are Hill's means at 0 K. The DFT code relaxes the crystal and each strained cell's atoms, and gives the stresses. Our own scripts combine them and fit the constants."}, "values": {"bulk_modulus_in_GPa": null, "shear_modulus_in_GPa": null, "Young's_modulus_in_GPa": null}, "structure": {"cell": {"a": 4.846, "b": 18.136, "c": 4.521}, "sites": [["Ca", "4c", 0, 0.1039, 0.25], ["Bi", "4c", 0, 0.4387, 0.25], ["Bi", "4c", 0, 0.739, 0.25]], "relaxed_in": "B3LYP", "starting_structure": "a measured one from the Crystallography Open Database"}, "notes_on_the_results": {"notes": ["There are no elastic constants in B3LYP. A strained cell's energy doesn't fit a stress that is linear in the strain, as happens near an instability. That was in r²SCAN at B3LYP's lattice, where the cells are first relaxed, so none was run in B3LYP."]}, "run_times": {"this_calculation": ["r²SCAN relaxation in a fixed cell for the elastic constants, 7 runs (6 atoms, 2,940 k-points): from 67 s (5 steps) to 5.4 min (13 steps) on 16 vCPUs (AMD EPYC), summing to 19 min."]}}